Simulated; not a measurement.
{"formula": "BN", "space_group": "F-43m", "property": "the thermal expansion, the Grüneisen parameter, and the volume and bulk modulus when warm", "method": {"name": "quasi-harmonic phonons, starting from the crystal as relaxed in r²SCAN", "program": "The DFT code; the learned potential PET-OMAD; the learned potential PET-MAD; the learned potential PET-OMat", "settings": {"functional": "r2SCAN", "axes": false}, "run_in": "r²SCAN", "by_quantity": ["bulk modulus: r²SCAN, Reuss's bound at 300 K", "Grüneisen parameter, linear thermal expansion: r²SCAN, quasi-harmonic to first order, at 300 K", "heat capacity: r²SCAN, quasi-harmonic to first order, at constant pressure, with the electrons' part, if any, at 300 K", "mean linear thermal expansion: r²SCAN, quasi-harmonic to first order"], "in_general": "Phonons at a few wavevectors are calculated with the crystal pulled and pushed, after relaxing it in the chosen functional. Grüneisen's relation gives the expansion, at the volume of 0 K. Further anharmonicity and magnetic disorder are left out. For 50 simple crystals at 300 K, PBEsol and r²SCAN were typically 5–10% off measurement, and one time in ten a quarter off (Adachi, 2009; Corruccini and Gniewek, 1961; others). The DFT code gives the forces and stresses. Our own scripts take the compliance and the phonons by finite differences, and sum over the modes. Learned potentials, on structures that they relaxed, usually guide the choice of wavevectors and swelling.", "caveats": ["Learned potentials only chose its wavevectors and screened its stability.", "This first-order formula was chosen here over the full quasi-harmonic one because it matched measured expansions better, and this crystal may have been among those compared."]}, "caution": "Some of these results are doubtful; see the notes after them.", "structure": {"cell": {"a": 3.61}, "sites": [["B", "4a", 0, 0, 0], ["N", "4c", 0.25, 0.25, 0.25]], "relaxed_in": "r²SCAN", "starting_structure": "a measured one from the Crystallography Open Database"}, "values": {"mean_linear_thermal_expansion_at_300_K_by_r²SCAN_in_10⁻⁶/K": 1.8, "mean_linear_thermal_expansion_from_300_to_1000_K_by_r²SCAN_in_10⁻⁶/K": 4.2, "mean_Grüneisen_parameter_at_300_K_by_r²SCAN": 0.91, "thermal_pressure_coefficient_at_300_K_by_r²SCAN_in_MPa/K": 2.04, "Reuss_bulk_modulus_at_300_K_by_r²SCAN_in_GPa": "378.0 (and 391.9 at 0 K without vibrations)", "heat_capacity_at_constant_pressure_at_300_K_by_r²SCAN_in_J/(K·mol_of_atoms)": 8.1, "volume_at_300_K_with_vibrations_by_r²SCAN_in_Å³_per_atom": "5.95 (and 5.88 without them)", "mean_linear_thermal_expansion_at_300_K_in_the_full_quasi-harmonic_approximation_by_r²SCAN_in_10⁻⁶/K": 1.8, "share_of_the_positive_part_of_the_expansion_at_300_K_that_modes_with_a_negative_Grüneisen_parameter_cancel_by_r²SCAN_in_%": 0}, "notes_on_the_results": {"notes": ["Thermal expansion, quasi-harmonic to first order, in the DFT code with r²SCAN. The phonons are frozen waves at 5 special wavevectors, in supercells of up to 8 atoms, with the crystal pulled and pushed by up to 0.8%. The wavevectors were chosen by the learned potentials PET-OMAD and PET-MAD, which give 1.9 and 1.8 × 10⁻⁶/K for the mean coefficient, on structures that the potentials relaxed and DFT didn't. In our tests such a set typically missed a denser one's mean coefficient by 1%, and one time in ten by 4%.", "At 300 K the mean linear coefficient is 1.8 × 10⁻⁶/K. The mean coefficient is 0.6 at 200 K, 2.9 at 400 K, 3.7 at 500 K, 4.7 at 700 K, 5.4 at 1000 K and 5.8 at 1300 K, and averages 4.2 from 300 to 1000 K. The modes and the stiffness are kept as at 0 K, so a real crystal's coefficient usually rises further when hot. At 100 K these wavevectors give 0.0, which may be far off, since they stand poorly for the lowest modes.", "At 300 K the coefficient is the mean Grüneisen parameter, 0.91, times the heat capacity, 2.24 J/(K cm³), over three times the bulk modulus, 378.5 GPa by Reuss's bound, all at the volume that zero-point motion gives at 0 K. The first two multiply to the thermal pressure coefficient, by which the pressure rises at fixed volume: 2.04 MPa/K. The full quasi-harmonic approximation, which lets the crystal soften as it swells and here, as a simplification, takes each frequency as a straight line in the strain, gives 1.8 × 10⁻⁶/K, and in insulators tends to overshoot.", "The lowest third of the modes, at 589 cm⁻¹ on average and with 55% of their kinetic energy on N, have a Grüneisen parameter of 0.69, and add 0.8 × 10⁻⁶/K to the mean coefficient. For the middle third (890 cm⁻¹, 52% on N) those are 1.21 and 0.7, and for the highest (1069 cm⁻¹, 57% on B) 1.15 and 0.4. In our test, a finer set of wavevectors typically moved such a parameter by under 0.1, but by up to 0.4, and a frequency by up to 6%. No mode at these wavevectors has a negative Grüneisen parameter.", "Zero-point motion changes the static crystal's volume by +1.19%, and warming to 300 K by a further +0.04%, which makes 5.95 Å³ per atom. That takes the bulk modulus from the static crystal's 391.9 GPa to 378.0. The heat capacity at 300 K is 8.0 J/(K·mol of atoms) at constant volume, and 8.1 at constant pressure.", "The calculated modes' frequencies follow, in cm⁻¹ at the volume of 0 K, with each one's Grüneisen parameter under an even pressure in brackets. At q = (1/4, 1/4, 1/4), which stands for 12.5% of the zone: 2 × 357 (0.47), 629 (1.20), 2 × 995 (1.33), 1252 (0.88). At q = (1/2, 0, 0), which stands for 12.5% of the zone: 2 × 474 (0.94), 652 (0.96), 2 × 978 (1.30), 1262 (0.91). At q = (3/4, 1/4, 1/4), which stands for 37.5% of the zone: 613 (0.50), 724 (0.81), 884 (1.01), 926 (1.53), 972 (1.43), 1130 (0.86). At q = (1/2, 1/2, 0), which stands for 25.0% of the zone: 541 (0.31), 693 (0.92), 784 (1.13), 940 (1.53), 1008 (1.31), 1148 (0.86). At W, which stands for 12.5% of the zone: 780 (0.84), 821 (0.70), 876 (1.08), 948 (1.43), 975 (0.96), 995 (1.32). Here q is in the reciprocal axes of the conventional cell.", "In DFT the crystal is stable at the wavevectors that were calculated, near the volume that zero-point motion gives it, and hasn't been tested elsewhere. It is stable throughout the zone in the learned potentials PET-OMAD, PET-MAD and PET-OMat, on structures that the potentials relaxed and DFT didn't. Left out are defects, melting and other changes of phase, and any anharmonicity beyond the modes' shift with strain."], "on_the_method": {"caveats": ["The modes and the stiffness are kept as at 0 K, so a real crystal's coefficient usually rises further when hot. At 100 K these wavevectors give 0.0, which may be far off, since they stand poorly for the lowest modes.", "The wavevectors were chosen by the learned potentials PET-OMAD and PET-MAD, which give 1.9 and 1.8 × 10⁻⁶/K for the mean coefficient, on structures that the potentials relaxed and DFT didn't. In our tests such a set typically missed a denser one's mean coefficient by 1%, and one time in ten by 4%.", "For the middle third (890 cm⁻¹, 52% on N) those are 1.21 and 0.7, and for the highest (1069 cm⁻¹, 57% on B) 1.15 and 0.4. In our test, a finer set of wavevectors typically moved such a parameter by under 0.1, but by up to 0.4, and a frequency by up to 6%."]}}, "run_times": {"this_calculation": ["The learned potential PET-OMAD, relaxation, and quasi-harmonic phonons in supercells (2-atom unit cell): 30 s on 4 vCPUs (AMD EPYC).", "The learned potential PET-MAD, relaxation, and quasi-harmonic phonons in supercells (2-atom unit cell): 32 s on 4 vCPUs (AMD EPYC).", "The learned potential PET-OMat, relaxation, and quasi-harmonic phonons in supercells (2-atom unit cell): 29 s on 4 vCPUs (AMD EPYC).", "r²SCAN single point, 26 runs: from 1 s (2 atoms, 12×12×12 k-mesh) to 20 s (8 atoms, 225 k-points) on 4 vCPUs (Intel Xeon), summing to 4.6 min.", "Together these used 25 vCPU-minutes."]}}